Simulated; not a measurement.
{"formula": "Ac2GeBr2", "space_group": "R-3m", "property": "electric field gradients and quadrupole couplings", "method": {"name": "r²SCAN+rVV10", "program": "dft", "known_error": "In our tests on 74 crystals, 83 quadrupole couplings of various elements lay typically 10% from the measured ones, and within 25% four times in five, though small ones can be far off."}, "notes": ["The gradients are for atoms at rest. Vzz is the tensor's principal value of largest size. A coupling is the size of eQVzz/h, for the isotope's tabulated quadrupole moment Q (Stone, IAEA, INDC(NDS)-0833, 2021).", "We haven't compared a gradient at Ac with measurement, so the known error doesn't cover it.", "The values leave out spin–orbit coupling."], "caution": "The crystal's structure or ground state is in some doubt; see the notes after the results.", "structure": {"cell": {"a": 4.602, "c": 30.03}, "sites": [["Ac", "6c", 0, 0, 0.3915], ["Ge", "3a", 0, 0, 0], ["Br", "6c", 0, 0, 0.2153]], "relaxed_in": "r²SCAN+rVV10", "starting_structure": "a guess, made by putting other elements into a structure that a learned potential had relaxed, and scaling its cell"}, "values": {"sites": {"Ac": {"Vzz_1e21_V_per_m2": 8.5, "asymmetry": 0.0}, "Ge": {"Vzz_1e21_V_per_m2": 0.012, "asymmetry": 0.0, "isotope": "73Ge", "quadrupole_coupling_size_MHz": 0.056, "highest_NQR_line_MHz": 0.009}, "Br": {"Vzz_1e21_V_per_m2": -2.62, "asymmetry": 0.0, "Vzz_axis": "along c", "isotope": "79Br", "quadrupole_coupling_size_MHz": 19.5, "highest_NQR_line_MHz": 9.77}}}, "ground_state": {"method": "r²SCAN+rVV10", "program": "dft", "energy_above_hull_meV_per_atom": 6, "magnetic_order": "none"}, "notes_on_the_results": {"notes": ["By Löwdin's projections, Br's p orbital along the axis of Vzz holds 1.79 electrons, and the two across it 1.76 each on average. These counts move charge from anions to cations, so they compare only between sites with like neighbours, and to about 0.03 electron. In our tests an imbalance of under 0.2 electron followed the gradient poorly.", "The remaining notes are on the crystal's structure and ground state.", "The crystal lies 6 meV per atom above another structure of this formula, one built by analogy with a form of Gd₂GeBr₂, in space group P-3m1.", "At its size, the gap in r²SCAN+rVV10 is typically 20 to 40% too narrow, by our tests, and can be under half the real one."]}, "run_times": {"this_property": ["r²SCAN+rVV10 single point with electric field gradients (5 atoms, 256 k-points): 29 s on 4 vCPUs (Intel Xeon).", "r²SCAN+rVV10 single point (5 atoms, 256 k-points): 39 s on 4 vCPUs (Intel Xeon).", "Together these used 4.5 vCPU-minutes."]}}